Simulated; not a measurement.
{"formula": "SrAl2H8", "space_group": "C2/m", "property": "band gap", "method": {"name": "HSE06, without phonons or spin–orbit coupling, but for the values that name the coupling", "program": "dft", "known_error": "In our tests on crystals other than halides to which it gave 4 to 6 eV, HSE06 missed 14 measured band gaps by 0.4 eV on average, nearly always too narrow, and 28 edges of absorption by as much, either way."}, "notes": ["HSE06's band edges were sought on its k-mesh, at points where the ground state's bands lie at or near their edges, and where its own levels pointed to a narrower gap. So a place that symmetry doesn't fix is usually taken from those bands, and is only rough.", "Coordinates of k are in the reciprocal axes of the conventional cell."], "values": {"band_gap_eV": 4.63, "gap_type": "indirect", "valence_top_at": "near k = (0.17, 0.26, −0.22)", "conduction_bottom_at": "Γ", "least_direct_gap_eV": 5.18, "least_direct_gap_at": "near k = (0, 0.15, 0)", "band_gap_with_spin_orbit_eV": 4.63}, "structure": {"cell": {"a": 12.306, "b": 4.904, "c": 4.646, "beta": 110.81}, "sites": [["Sr", "2a", 0, 0, 0], ["Al", "4i", 0.3447, 0, 0.3992], ["H", "4i", 0.2062, 0, 0.322], ["H", "4i", 0.4123, 0, 0.7727], ["H", "8j", 0.1124, 0.2302, 0.7259]], "relaxed_in": "r²SCAN", "starting_structure": "a calculated one, made by putting other elements into a structure from the Materials Project or the Crystallography Open Database and relaxing it with the learned potential PET-OMat"}, "ground_state": {"method": "r²SCAN", "program": "dft", "energy_above_hull_meV_per_atom": 41, "band_gap_eV": 4.0, "magnetic_order": "none"}, "notes_on_the_results": {"notes": ["Spin–orbit coupling doesn't change the gap in r²SCAN on this structure, and so is taken not to change HSE06's."]}, "run_times": {"this_property": ["HSE06 single point with band energies (11 atoms, 48 k-points, bands at 4 k-points): 6 s on 16 vCPUs (Intel Xeon).", "r²SCAN+SOC single point with band energies (11 atoms, 75 k-points, with a search for the band edges over many further k-points): 6 s on 16 vCPUs (Intel Xeon).", "Together these used 3.2 vCPU-minutes.", "Of these, the runs added for a study of the band edges with spin–orbit coupling (methods run: r²SCAN+SOC) used 96 vCPU-seconds.", "A calculation may also rest on runs that weren't added for it."]}}